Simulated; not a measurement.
{"series": "A radical breaks one of a surface atom's bonds (the etchant: H; the surface: Si(100)-(2×1), with one H on each dimer atom; the site: 1; the bond: to *SiH (a dimer bond); the atom's end groups: H; the atom's bonds to the solid: 3; the atom that the radical attacks: the reacting one)", "what_changes": "the reacting element", "about": "These values are gathered from the members' own records, and the series may have further members that aren't given here. A pair of members is compared in the methods that have both. The methods disagree on it if two put it in opposite orders, each by more than any stated margin, and it's otherwise too close to tell if one is within that margin. Signs are counted likewise. A percentage is null where the mean size is within the margin. Agreement between methods doesn't show that they're right.", "quantities": [{"quantity": "the reaction energy, in eV", "methods_and_checks": [{"for": ["Ge"], "about": "Plane-wave PAW DFT on slabs in the DFT code, with no zero-point terms. A learned potential proposed the structures, r²SCAN+rVV10 converged them, and any other method is a single point on those. For five abstractions of H from silanes and germane by H or Br atoms in the gas, whose measured activation energies are 0.03 to 0.22 eV, r²SCAN+rVV10 and HSE06-D3(BJ) gave no barrier, and CCSD(T) on r²SCAN+rVV10's paths was 67% too low, so all missed our mark. The highest step of one atom's removal didn't predict the measured activation energies of eight whole etches of Si and SiO₂, and missed our mark. Three of those, all by halogens or their atoms, had a stage for which no path to a stable product was found, and the other five were off by 0.8 eV on average (about 80%). RPBE has no dispersion term, so can put a state that dispersion binds, as it does a large adsorbed molecule, far too high. The methods' agreement is therefore also counted without it."}, {"for": ["Si"], "about": "Plane-wave PAW DFT on slabs in the DFT code, with no zero-point terms. A learned potential proposed the structures, r²SCAN+rVV10 converged them, and any other method is a single point on those. For five abstractions of H from silanes and germane by H or Br atoms in the gas, whose measured activation energies are 0.03 to 0.22 eV, r²SCAN+rVV10 and HSE06-D3(BJ) gave no barrier, and CCSD(T) on r²SCAN+rVV10's paths was 67% too low, so all missed our mark. The highest step of one atom's removal didn't predict the measured activation energies of eight whole etches of Si and SiO₂, and missed our mark. Three of those, all by halogens or their atoms, had a stage for which no path to a stable product was found, and the other five were off by 0.8 eV on average (about 80%). RPBE has no dispersion term, so can put a state that dispersion binds, as it does a large adsorbed molecule, far too high. The methods' agreement is therefore also counted without it. A value “on a cluster” is a hybrid's on the slab, corrected to the named method on a cluster that is cut from it, and so isn't independent of that hybrid's."}], "members": [{"member": "Ge", "note": "Its own record lists a doubt. It's to the lowest product found.", "r²SCAN+rVV10": -1.17, "HSE06-D3(BJ)": -1.1, "rev-vdW-DF2": -1.22, "RPBE": -0.95}, {"member": "Si", "note": "Its own record lists a doubt.", "r²SCAN+rVV10": -1.31, "CCSD(T) on a cluster": -1.24, "HSE06-D3(BJ)": -1.24, "rev-vdW-DF2": -1.36, "RPBE": -1.08, "ωB97M-V": -1.25}], "agreement": {"margin": 0.03, "all methods but RPBE and CCSD(T) on a cluster": {"on_each_member's_sign": {"agree": 2, "disagree": 0}, "on_each_pair's_order": {"agree": 1, "disagree": 0}}, "all methods": {"on_each_member's_sign": {"agree": 2, "disagree": 0}, "on_each_pair's_order": {"agree": 1, "disagree": 0}}, "HSE06-D3(BJ) against r²SCAN+rVV10": {"on_each_member's_sign": {"agree": 2, "disagree": 0}, "on_each_pair's_order": {"agree": 1, "disagree": 0}, "mean_difference": 0.07, "mean_absolute_difference_as_percent_of_the_mean_size": 5.6, "mean_absolute_difference_in_changes_between_members_as_percent_of_their_mean_size": 0.0}, "rev-vdW-DF2 against r²SCAN+rVV10": {"on_each_member's_sign": {"agree": 2, "disagree": 0}, "on_each_pair's_order": {"agree": 1, "disagree": 0}, "mean_difference": -0.05, "mean_absolute_difference_as_percent_of_the_mean_size": 4.0, "mean_absolute_difference_in_changes_between_members_as_percent_of_their_mean_size": 0.0}, "RPBE against r²SCAN+rVV10": {"on_each_member's_sign": {"agree": 2, "disagree": 0}, "on_each_pair's_order": {"agree": 1, "disagree": 0}, "mean_difference": 0.225, "mean_absolute_difference_as_percent_of_the_mean_size": 18.1, "mean_absolute_difference_in_changes_between_members_as_percent_of_their_mean_size": 7.1}}}]}